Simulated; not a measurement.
{"formula": "Y5SbTe4", "space_group": "I4/mmm", "property": "Mössbauer parameters", "of": {"nucleus": "121Sb"}, "method": {"name": "r²SCAN+rVV10", "program": "dft", "known_error": "In our tests its isomer shifts missed 16 measured ones by 0.5 mm/s on average, and its quadrupole couplings missed 83 measured ones of various elements, three of them Sb's, by 10% in the median."}, "notes": ["The parameters are for atoms at rest. Velocities are for the γ ray of 37.13 keV. The coupling is eQVzz, for the ground level's tabulated quadrupole moment Q of −543 mb (Stone, IAEA, INDC(NDS)-0833, 2021).", "The isomer shift is against InSb, from the density at the nucleus by a straight line that is fitted to the measured shifts of 16 sites. In our tests that line put InSb itself at +0.47 mm/s, and not at zero. How well it ranks similar crystals hasn't been tested.", "Spin–orbit coupling is left out, which can move the gradients at and beside Sb and Te. In our tests it moved some heavy elements' by next to nothing, and Bi's in Bi₂Se₃ by over half."], "structure": {"cell": {"a": 4.305, "c": 31.462}, "sites": [["Y", "2a", 0, 0, 0], ["Y", "4e", 0, 0, 0.2098], ["Y", "4e", 0, 0, 0.4062], ["Sb", "2b", 0, 0, 0.5], ["Te", "4e", 0, 0, 0.1032], ["Te", "4e", 0, 0, 0.307]], "relaxed_in": "r²SCAN+rVV10", "starting_structure": "a calculated one from the Alexandria database"}, "values": {"sites": {"Sb": {"isomer_shift_mm_per_s": 1.69, "quadrupole_coupling_mm_per_s": 1.63, "Vzz_1e21_V_per_m2": -3.72, "asymmetry": 0, "Vzz_axis": "along c (towards a neighbouring Y)"}}}, "ground_state": {"method": "r²SCAN+rVV10", "program": "dft", "energy_above_hull_meV_per_atom": 22, "magnetic_order": "none"}, "notes_on_the_results": {"notes": ["By Löwdin's projections, Sb's valence shell holds 1.49 s and 4.00 p electrons, of which the p orbital along the axis of Vzz holds 1.35 electrons, and the two across it 1.33 each on average. These counts move charge from anions to cations, so they compare only between sites with like neighbours, and to about 0.03 electron. In our tests an imbalance of under 0.2 electron followed the gradient poorly. In a few test crystals an s electron was worth about −19 mm/s of shift, and a p electron +1."]}, "run_times": {"this_property": ["r²SCAN+rVV10 single point with electric field gradients, 2 runs (10 atoms): 12 s (675 k-points) and 17 s (1,600 k-points) on 16 vCPUs (AMD EPYC).", "r²SCAN+rVV10 single point (10 atoms, 288 k-points): 34 s on 4 vCPUs (AMD EPYC).", "Together these used 10 vCPU-minutes."]}}